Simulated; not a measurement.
{"formula": "Ba2GdInTe5", "space_group": "Cmc2_1", "property": "relaxed structure and ground state", "method": {"name": "PBE", "program": "dft", "in_general": "The crystal is relaxed with density functional theory in a plane-wave PAW code, using PBE, a GGA functional, with spin. DFT starts from a learned potential's guess (PET-MAD or PET-OMat) where that lies near the starting structure, and from the starting structure too where the guess goes far. A few collinear magnetic orders are tried wherever a moment survives, and the relaxation keeps the starting symmetry unless such an order lowers it. All this is at 0 K, for perfectly ordered crystals, without zero-point energy, spin–orbit coupling, a Hubbard U or long-range dispersion forces.", "caveats": ["Spin–orbit coupling, which is left out, may narrow this gap. In our tests on 257 tellurides, pooled over methods from PBE and r²SCAN to hybrids and G₀W₀, it took 0.2 eV off the gap in the median, and up to 0.6."]}, "values": {"volume_Å3_per_atom": 37.54, "density_g_per_cm3": 5.82, "formation_energy_eV_per_atom": -1.329, "band_gap_eV": 0.73, "least_direct_gap_eV": 0.73, "magnetic_order": "antiferromagnetic", "net_spin_moment_μB_per_formula_unit": 0.0, "largest_atomic_spin_moment_μB": 6.91}, "structure": {"cell": {"a": 4.597, "b": 20.597, "c": 14.272}, "sites": [["Ba", "4a", 0, 0.1196, 0], ["Ba", "4a", 0, 0.1292, 0.3653], ["Gd", "4a", 0, 0.2085, 0.6634], ["In", "4a", 0, 0.4421, 0.246], ["Te", "4a", 0, 0.05, 0.6272], ["Te", "4a", 0, 0.2921, 0.0183], ["Te", "4a", 0, 0.3099, 0.3178], ["Te", "4a", 0, 0.3554, 0.6802], ["Te", "4a", 0, 0.4967, 0.9186]], "relaxed_in": "PBE", "starting_structure": "a measured one from the Crystallography Open Database", "before_relaxation": {"space_group": "Cmc2_1", "cell": {"a": 4.501, "b": 20.064, "c": 14.078}, "sites": [["Ba", "4a", 0, 0.1191, 0], ["Ba", "4a", 0, 0.1308, 0.3674], ["Gd", "4a", 0, 0.2091, 0.6648], ["In", "4a", 0, 0.4442, 0.2483], ["Te", "4a", 0, 0.0499, 0.631], ["Te", "4a", 0, 0.292, 0.0218], ["Te", "4a", 0, 0.3097, 0.3166], ["Te", "4a", 0, 0.3562, 0.6818], ["Te", "4a", 0, 0.4959, 0.9207]]}}, "measured": ["The calculation began from the structure of COD 4330903 (Yin et al., Inorganic Chemistry, 2012, doi:10.1021/ic301655e)."], "notes_on_the_results": {"notes": ["Relaxed Ba₂GdInTe₅: space group Cmc2_1, 18 atoms in the primitive cell, 37.54 Å³ per atom, 5.82 g/cm³", "Neighbours: Ba1 and Ba2 have 8 Te at 3.49 to 4.08 Å. Gd has 6 Te at 3.04 to 3.30 Å [GdTe₆ octahedron, angles 84 to 96°]. In has 4 Te (1 at 2.77, 2 at 2.86 and 1 at 2.91 Å) [InTe₄, with angles of 96, 105, 107 and 120°]. Te1 has 2 In at 2.86 Å (107° apart), 1 Gd at 3.30 Å and 2 Ba at 3.94 and 4.08 Å. Te2 has 2 Gd at 3.09 Å (96° apart) and 3 Ba at 3.56 Å. Te3 has 1 In at 2.91 Å, 2 Gd at 3.21 Å and 3 Ba (2 at 3.76 and 1 at 3.78 Å). Te4 has 1 Gd at 3.04 Å and 4 Ba (2 at 3.49 and 2 at 3.52 Å). Te5 has 1 In at 2.77 Å and 4 Ba (2 at 3.55 and 2 at 3.61 Å).", "Formation energy: −1.329 eV per atom, from bcc Ba (space group Im-3m), hcp Gd (space group P6_3/mmc, antiferromagnetic in PBE, unlike the real metal), tetragonal In (space group I4/mmm) and trigonal Te (space group P3_121).", "Magnetism: antiferromagnetic, with no net moment. Spins are opposed in all of the Gd–Gd pairs at 4.60 Å. The spins form (110) layers 1.9 to 2.6 Å apart, two up and two down. The moments within atomic spheres, whose radii are about 0.4 of each atom's shortest bond and so grow with it, are Gd ±6.91 μB.", "This is the lowest state found from seven collinear starts. On the structure relaxed from parallel spins, rougher runs with fewer k-points give the states these energies in meV per Gd, by the share of Gd–Gd pairs that are opposed: this order (all at 4.60 Å, half at 7.69 Å and half at 10.55 Å), −2.3; none at 4.60 Å, all at 7.69 Å and none at 10.55 Å, −0.3; none at 4.60 Å, all at 7.69 Å and all at 10.55 Å, −0.3; none at 4.60 Å, half at 7.69 Å and all at 10.55 Å, −0.2; parallel, 0. With the full k-points, and relaxed only where that promised a gain, this state lies 2.1 meV per Gd below parallel spins. Relaxing this order promised next to no gain, so its structure is the one to which the parallel start relaxed. The list leaves out further states, from −0.2 up.", "Band gap (PBE): 0.73 eV, direct. That is in the zone of the magnetic cell, which is twice as large as the crystal's primitive cell and folds its bands. Spin–orbit coupling, which is left out, may narrow this gap. In our tests on 257 tellurides, pooled over methods from PBE and r²SCAN to hybrids and G₀W₀, it took 0.2 eV off the gap in the median, and up to 0.6."]}, "run_times": {"this_calculation": ["The learned potential PET-OMat, first guess at the structure, which DFT may not use (18 atoms): 18 s on 4 vCPUs (AMD EPYC).", "PBE single point, 7 runs (spin-polarised): from 24 s (18 atoms, 20 k-points, light settings) to 1.8 min (18 atoms, 24 k-points, light settings) on 4 vCPUs (AMD EPYC), summing to 5.4 min.", "PBE single point, 4 runs (spin-polarised): from 19 s (36 atoms, 12 k-points, light settings) to 60 s (18 atoms, 80 k-points) on 16 vCPUs (Intel Xeon), summing to 2.3 min.", "PBE relaxation, 4 runs (spin-polarised): from 34 s (18 atoms, 80 k-points, 2 steps) to 2.5 min (18 atoms, 40 k-points, 8 steps) on 16 vCPUs, summing to 6.4 min.", "PBE single point with band energies, 2 runs (36 atoms, 40 k-points, spin-polarised): 91 s (bands at 5 k-points) and 3.8 min (bands at 68 k-points) on 16 vCPUs.", "Together these used 4.1 vCPU-hours."]}}